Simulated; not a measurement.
{"formula": "Ba2P2TeO9", "space_group": "P-1", "property": "electronic permittivity and Born charges", "method": {"name": "HSE06 perturbation theory, with the ions held, on the structure from r²SCAN", "program": "dft", "known_error": "In our tests of HSE06 on 19 crystals without moments, the electronic permittivity was typically 2% from the measured one, and at worst 35% too low."}, "notes": ["Those differ slightly, which adds to the error of any difference between the runs, and can by itself fail a check.", "The indices and the reflectance, at normal incidence, hold well below the gap and above the vibrations, and the polarisability is by Clausius and Mossotti's relation. A single permittivity is a mean over directions, and the single index and the reflectance follow from the mean electronic permittivity. The principal indices are listed lowest first, and the birefringence is their spread.", "Tensors have x along a and y in the plane of a and b, and a Born tensor is that of the atom at its site's listed position, with a row for each direction of the field. An element's sites are numbered in the structure's order.", "The structure's stability wasn't tested in HSE06.", "The values leave out spin–orbit coupling.", "The remaining notes are on the crystal's structure and ground state.", "The gap in r²SCAN is typically 20 to 30% too narrow, by our tests."], "caution": "Some of these results are doubtful; see the notes after them.", "structure": {"cell": {"a": 6.955, "b": 7.407, "c": 8.934, "alpha": 76.84, "beta": 80.1, "gamma": 75.66}, "sites": [["Ba", "2i", 0.1027, 0.3834, 0.2434], ["Ba", "2i", 0.3673, 0.8052, 0.4173], ["P", "2i", 0.1381, 0.1213, 0.6463], ["P", "2i", 0.3775, 0.5193, 0.8172], ["Te", "2i", 0.3525, 0.8883, 0.9555], ["O", "2i", 0.0366, 0.7083, 0.3494], ["O", "2i", 0.0687, 0.9352, 0.6745], ["O", "2i", 0.199, 0.5261, 0.94], ["O", "2i", 0.2767, 0.1104, 0.7763], ["O", "2i", 0.2799, 0.149, 0.4942], ["O", "2i", 0.3302, 0.5211, 0.6568], ["O", "2i", 0.3792, 0.0726, 0.0998], ["O", "2i", 0.4476, 0.6544, 0.1439], ["O", "2i", 0.4688, 0.6999, 0.8051]], "relaxed_in": "r²SCAN", "starting_structure": "a calculated one from the Materials Project"}, "values": {"electronic_permittivity": 3.0, "refractive_index": 1.73, "principal_refractive_indices": [1.661, 1.763, 1.771], "birefringence": 0.111, "reflectance_below_the_gap": 0.072, "electronic_polarisability_Å3_per_formula_unit": 20.6, "electronic_permittivity_tensor": [[2.86, 0.03, 0.16], [0.03, 3.12, 0], [0.16, 0, 3.02]], "born_charges_e": [{"site": "Ba1", "mean": 2.8, "tensor": [[2.89, -0.1, -0.13], [-0.11, 2.82, -0.12], [-0.07, -0.14, 2.7]]}, {"site": "Ba2", "mean": 2.74, "tensor": [[2.65, 0.02, -0.02], [0.03, 2.53, 0.19], [-0.25, 0.22, 3.03]]}, {"site": "P1", "mean": 3.54, "tensor": [[3.8, -0.08, 0.44], [-0.64, 3.09, -0.26], [0.56, 0.25, 3.72]]}, {"site": "P2", "mean": 3.65, "tensor": [[3.29, 0.15, -0.05], [0.06, 4.69, -0.17], [0.9, 0.11, 2.98]]}, {"site": "Te", "mean": 4.35, "tensor": [[3.05, 0.27, 1.33], [0.65, 5.41, -0.38], [1.18, -0.55, 4.58]]}, {"site": "O1", "mean": -1.84, "tensor": [[-1.94, 0.52, -0.08], [0.51, -2.28, -0.19], [-0.17, -0.15, -1.3]]}, {"site": "O2", "mean": -1.73, "tensor": [[-1.79, -0.49, 0.03], [-0.34, -1.99, 0.13], [0.02, 0.03, -1.39]]}, {"site": "O3", "mean": -1.67, "tensor": [[-1.88, -0.02, 0.43], [0.06, -1.37, 0.03], [0.15, -0.01, -1.76]]}, {"site": "O4", "mean": -2.06, "tensor": [[-1.94, 0.26, -1.22], [0.16, -1.34, 0.94], [-1.04, 0.74, -2.88]]}, {"site": "O5", "mean": -1.86, "tensor": [[-1.73, 0.02, 0.08], [0.09, -1.43, 0.07], [0.3, -0.13, -2.42]]}, {"site": "O6", "mean": -1.88, "tensor": [[-1.46, 0.06, -0.31], [0.11, -1.75, 0.03], [-0.37, 0.02, -2.45]]}, {"site": "O7", "mean": -1.79, "tensor": [[-1.92, -0.49, -0.06], [-1.04, -1.99, -0.49], [-0.42, -0.58, -1.47]]}, {"site": "O8", "mean": -2.15, "tensor": [[-1.49, 0.64, -0.34], [1.07, -3.01, 0.98], [-0.76, 0.93, -1.94]]}, {"site": "O9", "mean": -2.1, "tensor": [[-1.52, -0.74, -0.09], [-0.61, -3.38, -0.78], [-0.03, -0.74, -1.4]]}]}, "ground_state": {"method": "r²SCAN", "program": "dft", "energy_above_hull_meV_per_atom": 0, "magnetic_order": "none"}, "notes_on_the_results": {"notes": ["The field's k-mesh was a little too coarse. So HSE06's response is corrected by two thirds of the change that r²SCAN shows from that mesh to a converged one, since HSE06's electronic permittivity changed by about that share in our tests. Uncorrected, the mean electronic permittivity is 2.99."]}, "run_times": {"this_property": ["HSE06 single point (28 atoms, 8 k-points): 20 s on 16 vCPUs (AMD EPYC).", "HSE06 DFPT permittivity and Born charges with their ground state (28 atoms, 8 k-points): 16 min on 16 vCPUs (AMD EPYC).", "r²SCAN DFPT permittivity and Born charges with their ground state (28 atoms, 8 k-points): 1.7 min on 16 vCPUs (AMD EPYC).", "r²SCAN DFPT permittivity and Born charges with their ground state (28 atoms, 24 k-points, further k-points of its own for the field's response): 32 s on 16 vCPUs (AMD EPYC).", "Together these used 4.9 vCPU-hours."]}}